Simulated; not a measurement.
{"material": "amorphous Al₀.₆Nd₀.₄O₁.₅ on Si", "family": "amorphous insulators on silicon, germanium and other cubic channels", "design": {"channel": "Si", "host": "Al", "guest": "Nd", "share": 0.4, "nitrogen": 0}, "what": "one cell of amorphous Al₀.₆Nd₀.₄O₁.₅", "formula": "Al26Nd18O66", "method": "Quenched from the melt with the learned potential PET-MAD, which also gave the vibrations, and relaxed with its cell in r²SCAN (our DFT code). The gap with vibrations is from one snapshot, so its difference from the gap at rest is noisy. A gap is at Γ. It passes over one filled level for every 20 anions, and up to as many empty ones that are spread over fewer than ten atoms. The optical permittivity is from r²SCAN in VASP.", "check_against_measurements": {"summary": "This method failed its check, against internal photoemission from one group on 12 channels and photoemission from seven groups on silicon. Between channels, a change in the insulator's conduction edge over the channel's valence edge was 0.68 eV off (root mean square), where 0.5 was allowed and predicting no change gives 0.70. A change of insulator was 0.69 eV off for electrons, against 0.64, and 0.87 for holes, against 0.92. Without silica, both were about twice as far off as predicting no change. Against internal photoemission, the conduction edges of insulators other than silica lay 0.5 eV too low on silicon, on average, and 0.5 eV too high on germanium. Barriers for holes were 0.7 eV too high on average, and Al₂O₃'s and HfO₂'s on silicon 0.9 to 2.3 eV too high. Nine of the alloy channels weren't compared, SiGe among them. The channel's gap, which the barrier for electrons subtracts, is unchecked, as are the density, the permittivity and the bonds.", "properties": {}}, "known_limit": "Where our DFT code holds a lanthanide's 4f shell in the core, it uses pslibrary's PAW files with an added f projector. That projector was set by agreement with VASP, so a repeat in VASP isn't wholly independent.", "caveats": ["The learned potential treated Nd as La. DFT has Nd with its 4f shell in the core, so the edges leave out any 4f levels.", "By our own rule, a cell is partly crystallised if its cations' strongest Bragg peak is over half a perfect crystal's. Glassy ones have 0.15 to 0.4 of it, and some lie between.", "The hybrid's gaps of these glasses can miss those of real films by about 2 eV either way. Silica's is 9.9 eV against a measured 8.9 (Afanas'ev and Stesmans, 2000)."], "quench_ps": 14.1, "partly_crystallised": false, "density_g_cm3": 4.763, "optical_permittivity_zz": 3.266, "gap_ev": {"r2scan": 4.457, "hse06": 5.455, "dielectric_dependent_pbe0": 6.715, "dielectric_dependent_pbe0_with_vibrations": 6.463}, "cations": {"Al": {"anions_around": 4.154, "median_bond_angstrom": 1.775}, "Nd": {"anions_around": 6.833, "median_bond_angstrom": 2.451}}, "largest_force_left_ev_angstrom": 0.049, "structure_from_learned_potential": {"lattice_angstrom": [[11.614, 0.0, 0.0], [0.0, 11.614, 0.0], [0.0, 0.0, 11.614]], "sites_fractional": [["O", 0.7447, 0.8811, 0.2725], ["Al", 0.9443, 0.2737, 0.2549], ["O", 0.6399, 0.8294, 0.8261], ["O", 0.9874, 0.7821, 0.7455], ["Al", 0.4417, 0.0224, 0.4421], ["O", 0.2726, 0.5142, 0.2858], ["Al", 0.4184, 0.2608, 0.1545], ["O", 0.1518, 0.7186, 0.1953], ["O", 0.0114, 0.0582, 0.5202], ["Al", 0.0456, 0.8252, 0.2114], ["O", 0.1091, 0.8166, 0.5468], ["Nd", 0.6544, 0.2813, 0.3906], ["O", 0.9468, 0.218, 0.6551], ["Nd", 0.7858, 0.449, 0.9012], ["O", 0.4521, 0.1785, 0.4367], ["O", 0.8184, 0.3671, 0.2691], ["O", 0.4965, 0.6578, 0.7982], ["Nd", 0.1704, 0.9825, 0.4258], ["Al", 0.8021, 0.2658, 0.66], ["O", 0.3406, 0.0216, 0.3196], ["O", 0.1113, 0.6002, 0.6602], ["Al", 0.2124, 0.852, 0.8716], ["Al", 0.7255, 0.9416, 0.8901], ["O", 0.1672, 0.2482, 0.7594], ["Nd", 0.8645, 0.0298, 0.3681], ["O", 0.9756, 0.4141, 0.807], ["O", 0.0615, 0.3742, 0.5381], ["O", 0.7153, 0.5985, 0.7098], ["Al", 0.0376, 0.2183, 0.515], ["Al", 0.9611, 0.7828, 0.9033], ["O", 0.3342, 0.4727, 0.8273], ["O", 0.894, 0.6611, 0.5079], ["Nd", 0.7722, 0.736, 0.1439], ["O", 0.513, 0.8919, 0.4068], ["O", 0.7083, 0.0757, 0.9769], ["Nd", 0.4938, 0.7524, 0.9809], ["O", 0.5812, 0.7527, 0.5961], ["Nd", 0.0515, 0.5832, 0.0541], ["O", 0.3359, 0.7291, 0.3713], ["Al", 0.5766, 0.4315, 0.0854], ["O", 0.1003, 0.6223, 0.4046], ["Al", 0.4426, 0.5317, 0.737], ["Al", 0.6631, 0.4811, 0.619], ["O", 0.7654, 0.2694, 0.8064], ["O", 0.534, 0.1794, 0.8426], ["O", 0.538, 0.0263, 0.5951], ["O", 0.9504, 0.8117, 0.0956], ["Nd", 0.2912, 0.9774, 0.1287], ["Al", 0.0163, 0.7358, 0.4574], ["O", 0.5659, 0.6799, 0.3168], ["O", 0.8784, 0.9106, 0.9005], ["O", 0.9808, 0.8339, 0.3493], ["O", 0.934, 0.2386, 0.4029], ["Al", 0.6865, 0.0352, 0.6146], ["Nd", 0.6201, 0.0084, 0.1611], ["O", 0.8951, 0.645, 0.9212], ["O", 0.1842, 0.1883, 0.457], ["O", 0.1066, 0.9625, 0.21], ["O", 0.6908, 0.1181, 0.3089], ["O", 0.7476, 0.0226, 0.7523], ["O", 0.3415, 0.3672, 0.4928], ["O", 0.3309, 0.9923, 0.5515], ["Nd", 0.4199, 0.1614, 0.668], ["Al", 0.0177, 0.2727, 0.7819], ["O", 0.3859, 0.3075, 0.0104], ["O", 0.9024, 0.5887, 0.22], ["Al", 0.2077, 0.4007, 0.2094], ["Al", 0.1224, 0.7475, 0.6798], ["Al", 0.216, 0.6505, 0.3128], ["O", 0.0042, 0.151, 0.8699], ["O", 0.9189, 0.1455, 0.1872], ["O", 0.4611, 0.8496, 0.1663], ["O", 0.3345, 0.8631, 0.9586], ["O", 0.7746, 0.9436, 0.5304], ["O", 0.1338, 0.9749, 0.8248], ["Al", 0.464, 0.7912, 0.3047], ["Nd", 0.7044, 0.7686, 0.446], ["Al", 0.4213, 0.1744, 0.9419], ["Nd", 0.3924, 0.8004, 0.595], ["O", 0.2182, 0.4563, 0.0643], ["O", 0.1095, 0.76, 0.9386], ["O", 0.9089, 0.428, 0.0475], ["Nd", 0.4414, 0.53, 0.4159], ["O", 0.3764, 0.5811, 0.6055], ["O", 0.4485, 0.1231, 0.0891], ["O", 0.6684, 0.8606, 0.0321], ["O", 0.1781, 0.1058, 0.0184], ["O", 0.5477, 0.4297, 0.7002], ["Al", 0.3444, 0.4506, 0.9761], ["Al", 0.3141, 0.2464, 0.4054], ["Al", 0.6222, 0.7155, 0.7347], ["Nd", 0.9506, 0.9949, 0.7098], ["O", 0.7981, 0.4093, 0.6109], ["O", 0.6269, 0.4827, 0.4727], ["O", 0.3012, 0.2805, 0.2498], ["O", 0.5295, 0.3489, 0.2081], ["O", 0.3273, 0.1142, 0.8433], ["O", 0.7144, 0.1824, 0.5702], ["Al", 0.8258, 0.4717, 0.1636], ["Al", 0.1733, 0.1215, 0.864], ["O", 0.6963, 0.5255, 0.1042], ["O", 0.4669, 0.5247, 0.0316], ["Al", 0.6698, 0.2031, 0.9033], ["Nd", 0.9531, 0.4765, 0.4136], ["Nd", 0.9223, 0.5806, 0.7034], ["Nd", 0.9856, 0.043, 0.0396], ["O", 0.2524, 0.787, 0.741], ["Nd", 0.2156, 0.4325, 0.6441], ["O", 0.0632, 0.3714, 0.2448], ["O", 0.6462, 0.3283, 0.9941]]}, "structure_after_r2scan": {"lattice_angstrom": [[11.642, -0.193, 0.148], [-0.193, 11.313, 0.089], [0.148, 0.089, 11.532]], "sites_fractional": [["O", 0.7506, 0.8765, 0.2614], ["Al", 0.9421, 0.2773, 0.252], ["O", 0.65, 0.8221, 0.8227], ["O", 0.9911, 0.7835, 0.7456], ["Al", 0.4283, 0.0262, 0.4171], ["O", 0.2774, 0.5148, 0.3004], ["Al", 0.4168, 0.2529, 0.1592], ["O", 0.157, 0.7178, 0.1978], ["O", 0.0034, 0.0526, 0.5173], ["Al", 0.0493, 0.8229, 0.2124], ["O", 0.1014, 0.8214, 0.5405], ["Nd", 0.6476, 0.282, 0.385], ["O", 0.936, 0.2114, 0.6551], ["Nd", 0.7934, 0.4515, 0.9128], ["O", 0.4564, 0.1811, 0.4361], ["O", 0.8155, 0.3696, 0.2776], ["O", 0.4974, 0.6517, 0.7999], ["Nd", 0.1638, 0.984, 0.4184], ["Al", 0.7931, 0.2602, 0.661], ["O", 0.3367, 0.0385, 0.3001], ["O", 0.1073, 0.6008, 0.6556], ["Al", 0.2197, 0.8546, 0.8625], ["Al", 0.7303, 0.9395, 0.8923], ["O", 0.1531, 0.2576, 0.7549], ["Nd", 0.8584, 0.0287, 0.3652], ["O", 0.9672, 0.4185, 0.8061], ["O", 0.0607, 0.3716, 0.5384], ["O", 0.7143, 0.5804, 0.7243], ["Al", 0.0328, 0.2147, 0.5127], ["Al", 0.9703, 0.7834, 0.9051], ["O", 0.3293, 0.467, 0.8307], ["O", 0.8835, 0.6576, 0.5091], ["Nd", 0.7839, 0.7407, 0.1244], ["O", 0.5168, 0.9057, 0.3934], ["O", 0.7094, 0.0731, 0.9822], ["Nd", 0.4948, 0.7524, 0.9764], ["O", 0.5905, 0.734, 0.5909], ["Nd", 0.0553, 0.5838, 0.0615], ["O", 0.3343, 0.734, 0.3798], ["Al", 0.5763, 0.4361, 0.0898], ["O", 0.0911, 0.6212, 0.404], ["Al", 0.4387, 0.526, 0.7364], ["Al", 0.6626, 0.4728, 0.6183], ["O", 0.7654, 0.2751, 0.8101], ["O", 0.5402, 0.1801, 0.8498], ["O", 0.5297, 0.0001, 0.6374], ["O", 0.9666, 0.8144, 0.0887], ["Nd", 0.2936, 0.9702, 0.1195], ["Al", 0.0084, 0.7357, 0.4561], ["O", 0.561, 0.679, 0.3229], ["O", 0.8818, 0.9086, 0.9081], ["O", 0.9771, 0.838, 0.3475], ["O", 0.9291, 0.2374, 0.4024], ["Al", 0.6788, 0.0207, 0.6242], ["Nd", 0.6173, 0.0009, 0.1627], ["O", 0.8957, 0.6445, 0.9277], ["O", 0.1779, 0.1857, 0.4525], ["O", 0.1142, 0.9638, 0.2075], ["O", 0.6911, 0.1161, 0.3051], ["O", 0.7585, 0.0214, 0.7523], ["O", 0.342, 0.3592, 0.5094], ["O", 0.3273, 0.9837, 0.5278], ["Nd", 0.4605, 0.1853, 0.6653], ["Al", 0.0043, 0.2732, 0.7814], ["O", 0.3872, 0.3094, 0.017], ["O", 0.9022, 0.6002, 0.2219], ["Al", 0.2102, 0.4048, 0.2183], ["Al", 0.1263, 0.7512, 0.6717], ["Al", 0.2166, 0.6512, 0.3212], ["O", 0.9985, 0.1462, 0.87], ["O", 0.9249, 0.144, 0.1859], ["O", 0.4561, 0.8464, 0.1637], ["O", 0.3422, 0.8688, 0.9459], ["O", 0.7591, 0.9398, 0.5234], ["O", 0.1382, 0.9777, 0.8173], ["Al", 0.4627, 0.7906, 0.3053], ["Nd", 0.7084, 0.7595, 0.4356], ["Al", 0.4168, 0.178, 0.9383], ["Nd", 0.4124, 0.8218, 0.6028], ["O", 0.2207, 0.4657, 0.0726], ["O", 0.1178, 0.754, 0.9327], ["O", 0.9122, 0.4254, 0.0605], ["Nd", 0.4395, 0.535, 0.4311], ["O", 0.3725, 0.5825, 0.6106], ["O", 0.448, 0.1172, 0.0845], ["O", 0.6622, 0.8554, 0.0289], ["O", 0.1898, 0.1061, 0.0066], ["O", 0.5365, 0.4152, 0.6917], ["Al", 0.3452, 0.4534, 0.9807], ["Al", 0.3129, 0.2465, 0.4109], ["Al", 0.6269, 0.7054, 0.7336], ["Nd", 0.9549, 0.9969, 0.7135], ["O", 0.7986, 0.4051, 0.5994], ["O", 0.625, 0.4794, 0.4718], ["O", 0.3011, 0.284, 0.2553], ["O", 0.5301, 0.345, 0.213], ["O", 0.3307, 0.1424, 0.8216], ["O", 0.6847, 0.1817, 0.584], ["Al", 0.8249, 0.4781, 0.1712], ["Al", 0.1784, 0.1298, 0.8519], ["O", 0.7, 0.533, 0.1068], ["O", 0.4709, 0.5317, 0.0324], ["Al", 0.6713, 0.2047, 0.913], ["Nd", 0.9472, 0.4691, 0.4209], ["Nd", 0.9205, 0.5862, 0.7041], ["Nd", 0.9977, 0.0421, 0.0412], ["O", 0.2569, 0.7927, 0.7292], ["Nd", 0.2101, 0.433, 0.6486], ["O", 0.0619, 0.3812, 0.2496], ["O", 0.6483, 0.3318, 0.0016]]}, "run_times": ["r²SCAN and HSE06 on the channel's crystal in our DFT code (8 atoms): 26 s on 16 vCPUs (Intel Xeon).", "melt, quench and vibrations of the glass with PET-MAD, 6 runs (110 atoms): 1,708 to 1,842 s each on 4 vCPUs (Intel Xeon).", "r²SCAN relaxation of the glass in our DFT code, 6 runs (110 atoms): 166 to 825 s each on 16 vCPUs (AMD EPYC, Intel Xeon).", "levels of the glass in our DFT code, once with HSE06 and twice with dielectric-dependent PBE0, 6 runs (110 atoms): 182 to 276 s each on 16 vCPUs (AMD EPYC).", "melt and quench of the insulator on the channel with PET-MAD, 10 runs (224 atoms): 837 to 1,751 s each on 16 vCPUs (AMD EPYC).", "r²SCAN relaxation of the stack in our DFT code, 10 runs (224 atoms): 132 to 279 s each on 16 vCPUs (AMD EPYC, Intel Xeon)."]}